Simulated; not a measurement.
{"formula": "USn2S4", "space_group": "Pbam", "property": "refractive index and optical absorption", "method": {"name": "r²SCAN+rVV10 by independent particles, moved to HSE06's gap, without excitons, local fields, phonons or spin–orbit coupling", "program": "dft", "known_error": "We have no test on magnets, and in our tests on 54 other crystals with direct gaps over 1.2 eV, it missed the refractive index measured below the gap by 3% on average."}, "notes": ["Spin–orbit coupling, which is left out, splits a partly filled f shell, and may change the gap and this spectrum markedly.", "The onsets share the error of HSE06's gap. We have no test on such magnets, and in our tests on four magnetic dioxides of actinides HSE06 missed the measured gap by 0.3 eV on average.", "The remaining notes are on the crystal's structure and ground state.", "A partly filled 5f shell has several states in r²SCAN, and a calculation can end in one that is up to 0.1 eV per atom above the lowest, with another gap and another ranking of the magnetic orders.", "The ground state's moments on uranium are the spins alone, without the orbital moments that spin–orbit coupling brings. The real moments on uranium, and their order, may be quite different, or they may vanish.", "r²SCAN puts the filled 5f levels of uranium too high and the empty ones too low, so the real gap may be much wider than r²SCAN's.", "r²SCAN+rVV10 can choose the wrong magnetic order, or give one to a crystal that really has none."], "caution": "Some of these results are doubtful; see the notes after them.", "values": {"refractive_index_at_long_wavelengths": 2.71, "electronic_permittivity": 7.33, "refractive_index_at_589_nm": 2.99, "refractive_index_at_589_nm_by_polarisation": {"along a": 2.98, "along b": 2.72, "along c": 3.25}, "birefringence_at_long_wavelengths": 0.301, "birefringence_at_589_nm": 0.523, "abbe_number": null, "onset_of_direct_absorption_at_1_per_μm_eV": 1.7, "onset_above_band_gap_eV": 0.04, "onset_of_direct_absorption_at_10_per_μm_eV": 2.43, "direct_absorption_at_589_nm_per_μm": 3.7, "efficiency_of_an_ideal_solar_cell_0.5_μm_thick_by_direct_absorption_percent": 27.5}, "structure": {"cell": {"a": 8.064, "b": 12.213, "c": 4.078}, "sites": [["U", "2a", 0, 0, 0], ["Sn", "4h", 0.0669, 0.2686, 0.5], ["S", "4g", 0.1302, 0.7978, 0], ["S", "4h", 0.1958, 0.072, 0.5]], "relaxed_in": "r²SCAN+rVV10", "starting_structure": "a calculated one from the Alexandria database"}, "ground_state": {"method": "r²SCAN+rVV10", "program": "dft", "energy_above_hull_meV_per_atom": 60, "magnetic_order": "ferromagnetic", "kind_of_order_is_decided_in_this_method": false}, "notes_on_the_results": {"notes": ["Every transition is moved up by 0.73 eV, which makes the least direct gap 1.66 eV, as in HSE06. That is also its band gap.", "The transition across r²SCAN+rVV10's least direct gap, at Γ, is forbidden or nearly so: its Kane energy 2|p|²/m is under 0.01 eV. The first transition at that point whose mean Kane energy is 1 eV or more lies 0.53 eV higher.", "Some polarisation reaches 1 per μm at 1.67 eV, and at 1.83 eV all of them do, a spread of 0.15 eV. By axis, it is first reached at 1.83 eV along a, 1.80 eV along b and 1.67 eV along c.", "Up to 9 eV, the mean ε₂, smoothed by 0.1 eV, has peaks of 2.1 at 2.5 eV, 12 at 4.7 eV and 4.5 at 8.4 eV.", "Light of 589 nm lies above the direct gap, so the index there is the real part of a complex one, which we haven't tested and which can change fast with the wavelength. The mean index rises by 0.0137 from 656 to 486 nm, for an Abbe number of 144.6, which doesn't count, since the crystal absorbs at or near those wavelengths.", "Sunlight (AM1.5G) offers 23.8 mA/cm² above the band gap of 1.66 eV, of which a film 500 nm thick on a mirror, with no reflection at its front, absorbs 22.0. With only the radiative loss of a perfect absorber with that gap, a film's efficiency would be 27.5%.", "In a magnet one shift for all transitions is crude, and those within an ion's own shell, which colour many such crystals, are missing. Local fields would lower the index and the absorption most for light polarised perpendicular to its chains. With uranium, spin–orbit coupling could lower the edge by anything from almost nothing to about 1.2 eV, and no value from this spectrum is corrected for that. If p, d or f levels of uranium form a band edge, spin–orbit coupling mixes them, which can brighten a weak or forbidden transition, though not one that parity forbids, and can shrink the spread between polarisations. r²SCAN+rVV10 misplaces the f levels of uranium, so the transitions from or to them are unreliable.", "The remaining notes are on the crystal's structure and ground state.", "The crystal's relaxation moved far from the starting structure.", "The magnetic order is undecided, since the lowest states are too close to rank with confidence."]}, "run_times": {"this_property": ["HSE06 single point with band energies, 2 runs (14 atoms, 20 k-points, bands at 7 k-points, spin-polarised): 7.0 to 13 min each on 16 vCPUs.", "PBEsol+U single point, 2 runs (14 atoms, 6 k-points, spin-polarised): 13 to 56 s each on 4 vCPUs (Intel Xeon).", "PBEsol+U search for the lowest filling of the orbitals (14 atoms, 6 k-points, spin-polarised, light settings): 2.7 min on 4 vCPUs (Intel Xeon).", "r²SCAN+rVV10 single point with independent-particle optics, 2 runs (14 atoms, 120 k-points, spin-polarised): 39 s (1 k-point for the optics, 47 empty bands) and 13 min (96 empty bands, k·p interpolation between the k-points) on 16 vCPUs.", "Together these used 9.3 vCPU-hours."]}}